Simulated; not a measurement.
{"formula": "Bi25FeO39", "space_group": "R3", "property": "effective masses", "method": {"name": "r²SCAN+U without spin–orbit coupling or phonons, as the bare bands' conductivity masses, averaged over each edge's carriers at 300 K", "program": "The DFT code and BoltzTraP2 26.3.1"}, "notes": ["A carrier's mass is the harmonic mean over directions.", "The distance to the next band is the least at one k-point, among the states within 0.1 eV of the edge.", "A density-of-states mass is that of one band with both spins which would hold as many carriers.", "Spin–orbit coupling on its heavy atoms can change the masses markedly.", "The moments are held in their order, which a real crystal may have lost at 300 K. Another order, even of nearly the same energy, can halve or double a heavy mass.", "The calculated cell is nearly 2 copies of a smaller one. That folds the bands, so the next band can be the same one, brought from another wavevector.", "These masses can depend strongly on the U, and with the same U two codes differed by a quarter in one of our tests. Real carriers in such a crystal may hop as small polarons, which are left out.", "The remaining notes are on the crystal's structure and ground state.", "In our tests on oxides, the gap in r²SCAN with a U missed measured ones by 0.5 eV on average, and was about as often too wide as too narrow.", "With spin–orbit coupling a gap in r²SCAN+U is usually too narrow, so it needn't be nearer the real one than the gap without.", "r²SCAN+U can choose the wrong magnetic order, or give one to a crystal that really has none."], "caution": "Some of these results are doubtful; see the notes after them.", "values": {"electron_mass_mₑ": 0.9, "electron_masses_by_direction_mₑ": {"in the ab plane": 0.93, "along c": 0.85}, "electron_density_of_states_mass_mₑ": 1.3, "effective_density_of_conduction_states_at_300_K_per_cm3": 3.6e+19, "distance_to_the_next_conduction_band_of_its_spin_eV": 0.0, "distance_to_the_conduction_bottom_of_the_other_spin_eV": 0.03, "hole_mass_mₑ": 6.6, "hole_masses_by_direction_mₑ": {"in the ab plane": 6.3, "along c": 7.5}, "hole_density_of_states_mass_mₑ": 3.7, "effective_density_of_valence_states_at_300_K_per_cm3": 1.8e+20, "distance_to_the_next_valence_band_of_its_spin_eV": 0.0, "distance_to_the_valence_top_of_the_other_spin_eV": 0.03}, "structure": {"cell": {"a": 14.561, "c": 17.54}, "sites": [["Bi", "3a", 0, 0, 0], ["Bi", "9b", 0.0084, 0.8551, 0.1896], ["Bi", "9b", 0.0155, 0.8599, 0.6834], ["Bi", "9b", 0.038, 0.7694, 0.4642], ["Bi", "9b", 0.0394, 0.768, 0.9648], ["Bi", "9b", 0.1174, 0.3996, 0.7286], ["Bi", "9b", 0.1194, 0.3915, 0.2329], ["Bi", "9b", 0.1655, 0.4795, 0.5186], ["Bi", "9b", 0.1743, 0.0192, 0.3621], ["Fe", "3a", 0, 0, 0.5227], ["O", "3a", 0, 0, 0.215], ["O", "3a", 0, 0, 0.4151], ["O", "3a", 0, 0, 0.7155], ["O", "9b", 0.007, 0.3867, 0.1555], ["O", "9b", 0.0384, 0.6926, 0.7293], ["O", "9b", 0.0409, 0.6936, 0.2299], ["O", "9b", 0.0482, 0.2172, 0.7246], ["O", "9b", 0.0494, 0.3319, 0.9863], ["O", "9b", 0.0491, 0.2131, 0.2226], ["O", "9b", 0.0657, 0.1417, 0.06], ["O", "9b", 0.0576, 0.1389, 0.5645], ["O", "9b", 0.174, 0.7078, 0.9776], ["O", "9b", 0.1744, 0.7141, 0.4743], ["O", "9b", 0.2049, 0.4099, 0.1251], ["O", "9b", 0.2095, 0.7895, 0.6258]], "relaxed_in": "r²SCAN+U (U = 2.5 eV on Fe)", "starting_structure": "a calculated one from the Materials Project"}, "ground_state": {"method": "r²SCAN+U", "program": "dft", "energy_above_hull_meV_per_atom": 7, "magnetic_order": "ferromagnetic", "kind_of_order_is_decided_in_this_method": false}, "notes_on_the_results": {"notes": ["The remaining notes are on the crystal's structure and ground state.", "The magnetic order is undecided, since the lowest states are too close to rank with confidence. The spins lie 10.2 Å or more apart and hardly couple, so they would be paramagnetic at all but the lowest temperatures.", "The ground state's band edges weren't searched for again with spin–orbit coupling, so its gap with that may be too wide."], "on_the_method": {"known_error": "We have no test on magnets or on bands as narrow as its holes', whose masses depend strongly on the functional and the U, and whose real carriers often hop as small polarons."}}, "run_times": {"this_property": ["r²SCAN+U single point with band energies, 10 runs (65 atoms, 54 k-points, spin-polarised): from 1.7 min (bands at 1 k-point) to 16 min (bands at 160 k-points) on 16 vCPUs (AMD EPYC), summing to 85 min.", "BoltzTraP2, band interpolation and Boltzmann transport (65 atoms, 24 bands, 394 irreducible k-points): 10 s on 4 vCPUs (AMD EPYC).", "Together these used 23 vCPU-hours."]}}